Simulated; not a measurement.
{"formula": "BaPtAs2", "space_group": "Cmcm", "property": "relaxed structure and formation energy", "method": {"name": "r²SCAN", "program": "our DFT code", "known_error": "On compounds other than oxides and halides in our tests, it missed measured formation enthalpies by 0.06 eV per atom and volumes by 1.6% on average. Its competing phases and elements may have used any of our builds. Put on one zero, their energies agreed within 0.13 meV per atom in nine of ten, but about one magnetic run in fifty ended in another state."}, "notes": ["A learned potential took the relaxation's first steps, and DFT finished it. No distortion of lower symmetry was looked for, except any that an order of spins or orbitals brings, so the crystal may be unstable against one.", "The values with spin–orbit coupling rest on a further run, with no atom moved. All the others leave it out. In our tests on six compounds, our DFT code and VASP differed by 0.01 eV per atom on average in the coupling's effect on the formation energy.", "The hull is built from a list of measured and predicted phases of these elements, in the same method. Most of those were relaxed by a learned potential and then loosely by DFT, which in a few left the potential's cell as it was.", "In our tests the cohesive energies of 22 transition metals missed by 0.4 eV per atom on average, and a compound carries its elements' errors in proportion.", "The states at the Fermi level are averaged over about 0.1 eV.", "A label such as As1 counts that element's sites, in the structure's order.", "The formation energy is relative to bcc Ba, fcc Pt and black As (not its usual form).", "Our list of phases has no other structure of this formula, so none was compared."], "structure": {"cell": {"a": 4.708, "b": 17.192, "c": 4.647}, "sites": [["Ba", "4c", 0, 0.1049, 0.25], ["Pt", "4c", 0, 0.3114, 0.25], ["As", "4c", 0, 0.4612, 0.25], ["As", "4c", 0, 0.7495, 0.25]], "relaxed_in": "r²SCAN", "before_relaxation": {"source": "a calculated one from the Materials Project", "space_group": "Cmcm", "cell": {"a": 4.735, "b": 17.241, "c": 4.639}, "sites": [["Ba", "4c", 0, 0.1049, 0.25], ["Pt", "4c", 0, 0.3107, 0.25], ["As", "4c", 0, 0.4601, 0.25], ["As", "4c", 0, 0.7496, 0.25]]}}, "values": {"formation_energy_eV_per_atom": -0.968, "energy_above_hull_meV_per_atom": 27, "cohesive_energy_eV_per_atom": 4.33, "band_gap_eV": 0.0, "states_at_fermi_level_per_eV_per_atom": 0.32, "unenhanced_sommerfeld_coefficient_mJ_per_K2_per_mol_of_atoms": 0.74, "density_g_per_cm3": 8.52, "volume_Å3_per_atom": 23.51, "magnetic_order": "none", "formation_energy_with_spin_orbit_eV_per_atom": -0.957, "band_gap_with_spin_orbit_eV": 0.0, "states_at_fermi_level_with_spin_orbit_per_eV_per_atom": 0.32, "dimensions_of_bonding": 3, "is_polar": false, "nearest_neighbours_Å": {"Pt–As": 2.55, "Ba–As": 3.41}, "neighbours": {"Ba": "10 As (2 at 3.41, 4 at 3.42 and 4 at 3.50 Å)", "Pt": "5 As (2 at 2.55 and 3 at 2.58 Å) [PtAs₅ square pyramid]", "As1": "1 Pt at 2.58 Å, 2 As at 2.68 Å and 6 Ba (2 at 3.41 and 4 at 3.50 Å)", "As2": "4 Pt (2 at 2.55 and 2 at 2.58 Å) and 4 Ba at 3.42 Å"}, "shortest_distances_of_other_pairs_Å": {"Ba–Pt": 3.55, "Pt–Pt": 3.92}, "lowest_mixture_of_other_formulas": [{"formula": "BaPt4As6", "space_group": "C2/c", "share_of_atoms": 0.458, "formation_energy_eV_per_atom": -0.776, "structure_is_from": "the Materials Project"}, {"formula": "Ba3As4", "space_group": "Fdd2", "share_of_atoms": 0.292, "formation_energy_eV_per_atom": -1.203, "structure_is_by_analogy": true}, {"formula": "BaPtAs", "space_group": "P2_13", "share_of_atoms": 0.25, "formation_energy_eV_per_atom": -1.157, "structure_is_from": "the Materials Project"}], "energy_above_that_mixture_meV_per_atom": 27}, "notes_on_the_results": {"notes": ["Through its 10 As, Ba shares faces with 6 Ba and 5 Pt, edges with 8 Ba, and corners with 4 Ba and 6 Pt. Through its 5 As, Pt shares faces with 5 Ba, edges with 4 Pt, and corners with 6 Ba and 4 Pt (Pt–As–Pt 131 to 132°).", "The relaxed crystal is itself among the listed phases, one from the Materials Project, and the Materials Project or the COD lists a sample in its space group.", "No moments survive from a start with parallel spins."]}, "run_times": {"relaxation_and_ground_state": ["Our DFT code, r²SCAN single point, 4 runs (8 atoms): from 9 s (160 k-points, light settings) to 20 s (512 k-points) on 4 vCPUs (AMD EPYC), summing to 53 s.", "Our DFT code, r²SCAN relaxation (8 atoms, 224 k-points, 5 steps): 10 s on 16 vCPUs (AMD EPYC).", "Our DFT code, r²SCAN single point with band energies (8 atoms, 280 k-points, bands at 214 k-points): 12 s on 16 vCPUs (AMD EPYC).", "Our DFT code, r²SCAN single point with density of states (8 atoms, 100 k-points, 800-point k-mesh for the density of states): 20 s on 4 vCPUs (AMD EPYC).", "Our DFT code, r²SCAN+SOC single point with density of states (8 atoms, 100 k-points, 800-point k-mesh for the density of states): 18 s on 16 vCPUs (AMD EPYC).", "Together these used 16 vCPU-minutes."]}}